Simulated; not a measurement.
{"material": "amorphous SiO₂/largely crystalline HfO₂ with an oxide layer of 50% Dy and 50% La", "family": "dipole layers between amorphous silica and largely crystalline hafnia", "design": {"dopant": "La", "codopant": "Dy", "share": 50}, "added_cations_1e14_per_cm2": {"Dy": 3.63, "La": 3.63}, "method": "Learned potentials made this structure. NEP89 quenched the two films, and PET-MAD relaxed them, and then, with every mass set to 25 u, melted the middle of the stack at 5000 K, held it at 3200 K for 4.5 ps, cooled it to 1400 K in 9 ps and then to 100 K, and relaxed it. r²SCAN in our DFT code at 500 eV (PAW, Γ point, dipole correction) then relaxed it for up to 12 steps, towards 0.12 eV/Å. Atoms tagged 0 stayed where the potentials put them, and those tagged 2 moved as one body. The undoped stacks' and crystalline oxides' values were calculated beforehand in our DFT code, with the same PAW files. A threshold shift is the vacuum step of a blank, which is the same stack with a layer of HfO₂, less this stack's. The learned potential is poor for open 4f shells, so it melted Y in place of Dy, and only the DFT relaxation tells the two apart. There Dy is trivalent, with its 4f electrons held in the core, so their levels are left out of the gap.", "check_against_measurements": "This method missed its check: for six elements, differences between mean shifts were 0.32 V off, where 0.25 was allowed and predicting no change gives 0.44. That supports a large change's direction, and not its size. The other quantities are unchecked. Measured with Dy alone, in other stacks: about −0.25 V from a 1 nm cap, of which an unknown share reached the interface (Van Elshocht et al., Journal of Vacuum Science and Technology B 27, 209, 2009).", "limits": "There is no silicon channel, gate metal or fixed charge, and the layer was put at the interface by hand. The potentials have no explicit long-range electrostatics. PET-MAD's energies favour large dipoles more than r²SCAN's do, so it probably exaggerates differences between layers. The slab's free faces can set its gap. The melt's height is fixed by an assumed volume for each oxide, which the added thickness mostly repeats.", "note": "This is one small glass. Its step scatters from glass to glass by 0.6 to 1.2 V, depending on the layer, so only the mean of many is a prediction. A state's shares are as our DFT code divides it among the atoms, and another division would give other shares.", "caution": "Some of these results are doubtful; see the notes after them.", "zero_of_the_shifts": "The blank only adds HfO₂ to HfO₂, which should shift nothing, yet its vacuum step lies 0.26 ± 0.05 V from that of the stack with no layer, for an unknown cause. So the zero of these shifts is unsure by about that much, and those from the blank were mostly more negative than the measured ones.", "threshold_shift_of_all_cells_V": {"mean": -0.479, "standard_error": 0.073, "cells": 128, "mean_from_the_stack_with_no_layer": -0.215}, "r2SCAN": {"vacuum_step_hafnia_less_silica_eV": -1.212, "slab_gap_eV": 3.478, "highest_filled_state_shares": {"O": 0.93, "Si": 0.0, "Hf": 0.03, "Dy": 0.01, "La": 0.02}, "lowest_empty_state_shares": {"O": 0.45, "Si": 0.0, "Hf": 0.54, "Dy": 0.0, "La": 0.0}, "threshold_shift_V": 0.185, "largest_force_left_eV_per_angstrom": 0.105, "dopants": {"Dy": {"effective_coordination_number": 5.16, "oxygen_bond_angstrom": 2.252, "share_of_its_oxygens_on_Si": 0.35, "share_of_its_oxygens_on_Hf": 0.75}, "La": {"effective_coordination_number": 5.51, "oxygen_bond_angstrom": 2.426, "share_of_its_oxygens_on_Si": 0.43, "share_of_its_oxygens_on_Hf": 0.67}}, "Si_O_Si_bridges": 41, "oxygens_on_one_Si": 14, "O_O_bonds": 0}, "structure_from_the_learned_potentials": {"cell_angstrom": [10.5, 10.5, 29.0], "elements": "O Si O Si O O O O O O Si O Si O O O O Si O Si O O O Si O O Si O O O O Si Si Si O O Si O Si O O O O O O O Si Si Si O Si O Si Si O Si O O O O Si O Si Si O O O O O O Si O O Hf O O O O O O O Hf O O Hf O O Hf Hf Hf Hf O O O O O Hf O O O O O Hf O Hf Hf Hf O Hf O Hf Hf O O O Hf O Hf Hf O O O O Hf O O O O O O Hf O O Hf O O Hf O O Hf Hf O O O O Dy O O La O O La Dy La La O O O Dy Dy O O O O", "tags": "10001100010110110101101110011001111100011100111000100111100001000000010011211212221112221112221121211221212112211211211221221222211222112112221111111111111111111111", "positions_angstrom": [[9.27, 1.745, 14.904], [8.499, 0.38, 6.386], [6.005, 5.307, 7.978], [9.253, 5.872, 6.921], [6.245, 1.794, 12.315], [6.548, 3.443, 10.154], [2.183, 1.842, 8.167], [8.112, 10.235, 7.829], [0.698, 2.908, 6.246], [6.387, 9.03, 9.427], [9.8, 2.844, 7.093], [0.808, 5.289, 12.991], [1.036, 1.974, 9.301], [5.594, 0.103, 7.359], [1.832, 3.085, 10.257], [9.672, 5.42, 10.72], [1.512, 9.627, 7.835], [6.718, 8.138, 10.756], [10.091, 1.973, 8.43], [9.454, 6.831, 9.853], [4.21, 4.278, 9.51], [7.318, 10.379, 5.374], [6.706, 0.986, 9.699], [3.449, 3.258, 10.568], [6.719, 8.778, 12.277], [7.854, 5.862, 6.088], [1.434, 7.113, 6.072], [8.296, 7.643, 10.614], [2.775, 8.473, 9.794], [1.994, 0.681, 5.806], [9.397, 4.352, 7.459], [1.664, 8.208, 10.933], [0.219, 0.214, 11.726], [10.23, 2.426, 13.812], [3.368, 6.298, 14.037], [3.468, 8.953, 13.804], [5.011, 2.874, 6.171], [5.503, 6.865, 5.871], [4.252, 7.87, 5.878], [5.728, 6.885, 10.74], [2.49, 7.264, 11.972], [0.689, 0.788, 10.31], [9.069, 6.907, 8.184], [4.816, 9.271, 5.163], [0.353, 7.624, 10.199], [3.717, 3.879, 12.057], [9.874, 4.994, 12.332], [2.5, 8.381, 8.227], [2.096, 2.129, 6.562], [8.59, 2.023, 6.363], [2.558, 7.639, 13.612], [5.71, 4.23, 5.59], [5.738, 3.947, 8.854], [7.535, 5.63, 14.263], [9.551, 3.411, 12.677], [5.992, 1.958, 10.752], [0.938, 3.066, 14.645], [1.685, 7.072, 7.691], [0.053, 6.23, 5.953], [9.991, 10.393, 6.08], [1.025, 9.971, 6.305], [8.721, 5.934, 13.112], [6.66, 10.376, 8.541], [6.28, 5.552, 6.377], [3.852, 8.416, 7.345], [5.303, 1.534, 5.289], [3.381, 3.003, 6.137], [5.571, 2.79, 7.715], [1.128, 8.597, 5.477], [9.256, 10.178, 11.923], [5.718, 0.02, 5.736], [2.946, 6.941, 5.386], [2.604, 8.655, 16.687], [9.704, 6.035, 18.901], [6.315, 9.228, 22.018], [4.437, 1.026, 14.919], [1.003, 5.446, 20.065], [6.313, 3.982, 22.019], [10.417, 0.452, 18.285], [8.066, 3.656, 23.83], [8.065, 8.907, 23.831], [4.563, 5.096, 22.312], [3.064, 6.619, 18.777], [9.571, 4.179, 18.032], [2.106, 7.812, 20.085], [9.814, 9.23, 22.014], [1.072, 1.213, 23.777], [8.064, 10.345, 22.304], [9.536, 9.376, 19.334], [4.183, 8.074, 17.82], [7.72, 3.687, 17.02], [9.817, 1.255, 21.823], [4.566, 1.213, 23.777], [2.811, 3.983, 22.02], [1.713, 2.708, 19.518], [5.648, 8.603, 16.53], [4.565, 10.344, 22.305], [2.4, 1.27, 16.807], [1.062, 3.654, 23.837], [6.053, 2.849, 16.133], [9.465, 6.967, 16.954], [6.314, 6.506, 21.828], [2.814, 7.76, 23.409], [3.511, 3.964, 17.699], [2.814, 2.507, 23.404], [9.075, 0.33, 16.37], [9.814, 2.509, 23.405], [6.606, 3.496, 18.893], [2.01, 4.746, 14.633], [1.06, 8.907, 23.831], [1.064, 5.094, 22.312], [4.126, 2.373, 16.69], [3.506, 9.135, 19.379], [2.817, 1.26, 21.817], [8.271, 5.126, 20.232], [2.772, 4.485, 19.367], [4.56, 3.654, 23.833], [6.413, 5.456, 19.532], [0.814, 7.674, 16.418], [9.817, 3.979, 22.018], [8.057, 1.217, 23.775], [1.045, 9.711, 20.259], [1.07, 6.466, 23.781], [1.063, 10.346, 22.304], [8.183, 0.086, 20.193], [2.819, 6.51, 21.825], [2.813, 9.234, 22.022], [9.814, 6.505, 21.828], [8.066, 6.465, 23.783], [0.59, 7.754, 18.716], [7.416, 7.639, 17.2], [6.312, 1.256, 21.819], [4.565, 8.903, 23.831], [6.315, 7.757, 23.409], [0.577, 1.215, 12.984], [8.485, 7.597, 19.294], [9.814, 7.762, 23.407], [4.554, 4.893, 20.237], [3.612, 3.603, 15.006], [6.312, 2.508, 23.402], [8.066, 5.095, 22.31], [4.564, 6.463, 23.787], [1.45, 5.808, 16.165], [0.064, 9.595, 15.819], [6.164, 5.139, 13.493], [4.557, 5.879, 12.105], [8.056, 4.429, 15.182], [1.27, 9.446, 11.906], [8.951, 8.533, 13.423], [5.843, 7.248, 18.697], [1.111, 7.848, 14.299], [9.908, 2.493, 19.539], [5.443, 2.994, 13.946], [5.702, 9.646, 14.346], [2.108, 0.154, 14.909], [8.182, 1.773, 17.683], [7.379, 7.064, 15.035], [8.246, 9.47, 17.671], [6.537, 1.392, 19.234], [2.329, 0.652, 18.87], [7.907, 9.871, 15.002], [4.566, 1.224, 18.424], [4.35, 1.892, 10.482], [7.308, 5.597, 17.662]]}, "structure_after_r2SCAN": {"cell_angstrom": [10.5, 10.5, 29.0], "elements": "O Si O Si O O O O O O Si O Si O O O O Si O Si O O O Si O O Si O O O O Si Si Si O O Si O Si O O O O O O O Si Si Si O Si O Si Si O Si O O O O Si O Si Si O O O O O O Si O O Hf O O O O O O O Hf O O Hf O O Hf Hf Hf Hf O O O O O Hf O O O O O Hf O Hf Hf Hf O Hf O Hf Hf O O O Hf O Hf Hf O O O O Hf O O O O O O Hf O O Hf O O Hf O O Hf Hf O O O O Dy O O La O O La Dy La La O O O Dy Dy O O O O", "tags": "10001100010110110101101110011001111100011100111000100111100001000000010011211212221112221112221121211221212112211211211221221222211222112112221111111111111111111111", "positions_angstrom": [[8.856, 1.752, 14.674], [8.499, 0.38, 6.386], [6.005, 5.307, 7.978], [9.253, 5.872, 6.921], [6.027, 1.646, 12.268], [6.48, 3.401, 10.176], [2.183, 1.842, 8.167], [8.112, 10.235, 7.829], [0.698, 2.908, 6.246], [6.312, 8.992, 9.292], [9.8, 2.844, 7.093], [0.63, 5.211, 12.868], [1.016, 1.944, 9.277], [5.594, 0.103, 7.359], [1.776, 3.066, 10.22], [9.598, 5.408, 10.61], [1.512, 9.627, 7.835], [6.538, 8.034, 10.579], [10.091, 1.973, 8.43], [9.353, 6.835, 9.821], [4.167, 4.269, 9.46], [7.318, 10.379, 5.374], [6.735, 0.956, 9.708], [3.406, 3.169, 10.453], [6.434, 8.704, 12.058], [7.854, 5.862, 6.088], [1.434, 7.113, 6.072], [8.128, 7.55, 10.564], [2.695, 8.503, 9.805], [1.994, 0.681, 5.806], [9.397, 4.352, 7.459], [1.509, 8.243, 10.877], [0.023, 0.179, 11.585], [9.903, 2.408, 13.654], [3.132, 6.112, 13.864], [3.263, 8.754, 13.665], [5.011, 2.874, 6.171], [5.503, 6.865, 5.871], [4.252, 7.87, 5.878], [5.543, 6.803, 10.429], [2.246, 7.168, 11.832], [0.692, 0.723, 10.239], [9.069, 6.907, 8.184], [4.816, 9.271, 5.163], [0.196, 7.71, 10.136], [3.692, 3.751, 11.927], [9.701, 4.948, 12.205], [2.5, 8.381, 8.227], [2.096, 2.129, 6.562], [8.59, 2.023, 6.363], [2.346, 7.455, 13.482], [5.71, 4.23, 5.59], [5.738, 3.947, 8.854], [7.16, 5.616, 13.885], [9.299, 3.38, 12.471], [5.911, 1.893, 10.7], [0.532, 3.09, 14.544], [1.685, 7.072, 7.691], [0.053, 6.23, 5.953], [9.991, 10.393, 6.08], [1.025, 9.971, 6.305], [8.536, 5.876, 12.973], [6.66, 10.376, 8.541], [6.28, 5.552, 6.377], [3.852, 8.416, 7.345], [5.303, 1.534, 5.289], [3.381, 3.003, 6.137], [5.571, 2.79, 7.715], [1.128, 8.597, 5.477], [9.076, 10.094, 11.649], [5.718, 0.02, 5.736], [2.946, 6.941, 5.386], [1.987, 8.803, 16.635], [9.132, 5.862, 18.46], [5.712, 9.01, 21.498], [3.839, 0.953, 14.503], [0.368, 5.104, 19.549], [5.71, 3.763, 21.5], [9.928, 0.262, 17.826], [7.462, 3.437, 23.311], [7.462, 8.689, 23.312], [3.96, 4.878, 21.793], [2.573, 6.581, 18.342], [9.05, 4.027, 17.535], [1.659, 7.722, 19.654], [9.211, 9.012, 21.495], [0.468, 0.995, 23.258], [7.46, 10.126, 21.785], [8.992, 9.192, 18.926], [3.738, 8.09, 17.452], [7.204, 3.518, 16.639], [9.214, 1.037, 21.304], [3.962, 0.995, 23.258], [2.208, 3.764, 21.5], [1.261, 2.508, 18.981], [5.175, 8.61, 16.158], [3.962, 10.125, 21.786], [1.876, 1.203, 16.358], [0.459, 3.435, 23.318], [5.658, 2.468, 15.77], [8.987, 6.854, 16.548], [5.711, 6.288, 21.309], [2.21, 7.541, 22.89], [2.919, 3.844, 17.127], [2.21, 2.288, 22.885], [8.646, 0.242, 16.049], [9.211, 2.291, 22.886], [5.968, 3.367, 18.362], [1.739, 4.655, 14.562], [0.457, 8.688, 23.312], [0.461, 4.876, 21.793], [3.65, 2.176, 16.217], [3.155, 9.054, 19.126], [2.214, 1.041, 21.298], [7.676, 4.906, 19.733], [2.195, 4.337, 18.795], [3.957, 3.435, 23.314], [5.83, 5.297, 19.041], [0.334, 7.597, 16.183], [9.214, 3.76, 21.499], [7.454, 0.998, 23.256], [0.52, 9.563, 19.767], [0.467, 6.248, 23.262], [0.46, 10.128, 21.785], [7.571, -0.142, 19.714], [2.216, 6.291, 21.306], [2.21, 9.016, 21.503], [9.211, 6.287, 21.308], [7.463, 6.247, 23.264], [0.035, 7.556, 18.4], [6.891, 7.536, 16.781], [5.709, 1.038, 21.3], [3.962, 8.685, 23.312], [5.712, 7.539, 22.89], [0.262, 1.204, 12.844], [7.917, 7.438, 18.869], [9.211, 7.543, 22.888], [3.954, 4.712, 19.715], [3.367, 3.54, 14.647], [5.709, 2.29, 22.883], [7.463, 4.877, 21.791], [3.961, 6.245, 23.268], [1.08, 5.785, 16.04], [-0.485, 9.418, 15.321], [5.867, 5.262, 12.967], [4.221, 5.854, 11.712], [7.297, 4.246, 14.724], [1.119, 9.454, 11.888], [8.654, 8.508, 13.247], [5.308, 7.092, 18.224], [0.9, 7.728, 14.128], [9.482, 2.376, 19.068], [5.273, 3.162, 13.686], [5.352, 9.85, 13.883], [1.713, -0.102, 14.562], [7.709, 1.641, 17.392], [6.989, 6.998, 14.706], [7.786, 9.316, 17.242], [5.978, 1.253, 18.812], [1.84, 0.435, 18.351], [7.473, 9.858, 14.652], [4.048, 1.008, 17.956], [4.299, 1.812, 10.286], [6.827, 5.465, 17.219]]}, "notes_on_the_results": {"known_limit": "Where our DFT code holds a lanthanide's 4f shell in the core, it uses pslibrary's PAW files with an added f projector. That projector was set by agreement with VASP, so a repeat in VASP isn't wholly independent. "}, "run_times": ["melt and quench of 2 cells with the learned potential PET-MAD, 64 runs (164 atoms): 2,774 to 5,912 s each on 4 vCPUs (AMD EPYC, Intel Xeon).", "r²SCAN relaxation in our DFT code, 128 runs (164 atoms): 111 to 2,070 s each on 16 vCPUs (AMD EPYC, Intel Xeon).", "HSE06 single point in our DFT code, 4 runs (164 atoms): 469 to 1,177 s each on 16 vCPUs (AMD EPYC, Intel Xeon)."]}